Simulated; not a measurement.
{"formula": "ZnGa2GeN4", "space_group": "I-42m", "property": "self-trapping of a carrier as a small polaron", "of": {"carrier": "hole"}, "method": {"name": "r²SCAN supercell at one k-point, searched from several distortions in PBEsol, with the carrier's self-interaction avoided by taking its energy from an orbital of the distorted, neutral cell and its forces from a run with a twentieth of it, and corrected for the cell's size", "program": "VASP 6.6.1, with our DFT code for the permittivities, and pydefect 0.10.1 for the correction", "known_error": "In 34 cases in oxides and halides, of which only three were free holes, it agreed with measurement on whether a carrier traps itself."}, "notes": ["A starting distortion around a single atom was calculated for N, and for no other element.", "The remaining notes are on the crystal's structure and ground state.", "The gap in r²SCAN is typically 20 to 30% too narrow, by our tests."], "structure": {"cell": {"a": 4.524, "c": 8.867}, "sites": [["Zn", "2a", 0, 0, 0], ["Ga", "4d", 0, 0.5, 0.25], ["Ge", "2b", 0, 0, 0.5], ["N", "8i", 0.234, 0.234, 0.3748]], "relaxed_in": "r²SCAN", "starting_structure": "a calculated one from the Alexandria database"}, "values": {"trapping_energy_eV": 0.0}, "ground_state": {"method": "r²SCAN", "program": "our DFT code", "energy_above_hull_meV_per_atom": 6, "magnetic_order": "none"}, "notes_on_the_results": {"notes": ["The supercell has 80 atoms, and its images lie 10.0 Å apart. In that cell, at one mean-value k-point, away from Γ, VASP relaxed one starting distortion with PBEsol, and then with r²SCAN the lowest that stayed localised. In r²SCAN, at that k-point, the undistorted cell's highest filled orbital is 73% on N, 12% on Zn and 10% on Ga, counting only what lies within spheres about the atoms.", "No self-trapped hole was found. Held on a pair of N that were 3.01 Å apart, it costs 0.32 eV more than a free hole at the valence-band top, and is on the verge of spreading out. So the trapping energy is given as 0. A large polaron, wider than the cell, isn't ruled out."]}, "run_times": {"this_property": ["Our DFT code, r²SCAN single point (8 atoms, 5×5×5 k-mesh): 7 s on 4 vCPUs (AMD EPYC).", "Our DFT code, r²SCAN DFPT Γ-point phonons, permittivity and Born charges with their ground state (8 atoms, 147 k-points, further k-points of its own for the field's response): 83 s on 4 vCPUs (Intel Xeon Platinum 8488C).", "pydefect, finite-size charge corrections, 2 runs: 2 s each on 4 vCPUs (Intel Xeon)."]}}